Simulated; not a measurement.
{"subject": "Diffusion of Be along the (11-22)[1-100] symmetric tilt boundary of Ru (hcp)", "series": ["Solutes and the host's own atoms diffusing along the (11-22)[1-100] symmetric tilt boundary of Ru (hcp), in which the moving element changes", "Diffusion of Be along grain boundaries of Ru (hcp), in which the boundary changes", "Diffusion of Be along the (11-22)[1-100] symmetric tilt boundary of metals, in which the host changes"], "method": "Plane-wave PAW r²SCAN, at a cutoff of 450 eV, with no spin–orbit coupling, zero-point energy, tunnelling or entropy. The periodic cell has 176 sites and one defect, 10.1 Å from its images. Its size is fixed, as are the atoms at its second boundary, 12.7 Å away. The perfect crystal's cell has 96 sites, and meshes that are about as dense. A learned potential proposed the defect's forms and the hops between them, some of several atoms at once, within about 4.5 Å of the boundary. An optimiser of ours then relaxed on r²SCAN's forces the forms that might be lowest, and the forms and saddles of the lowest routes, aiming at 0.03 eV/Å, on 4 k-points and with a Gaussian smearing of 0.25 eV. Those runs had no spin. Hops in which atoms pass from site to site in a ring round the cell were left out. Each relaxed hop was traced from end to end, in steps that move no atom by more than about 1 Å, so a short one may have no points but its ends and its top. No frequencies were calculated. Each energy is a single point on 25 k-points, with a search for lower electronic states, extrapolated from a smearing of 0.15 eV. There the program solves a few k-points and interpolates to the rest, and the search's trials take a coarser mesh. The other methods are such single points on r²SCAN's deciding structures, on 25 k-points, scaled to their own volume of Ru: PBEsol (360 eV, lengths × 0.9954) and RPBE (360 eV, lengths × 1.0116). Lengths, charges and moments are r²SCAN's. A route is a chain of hops that carries Be on without end, at least partly along the named direction, and its migration barrier is its highest point over that defect's lowest form. A guest and its vacancy or extra atom travel together, within about half the cell's width, so routes on which they part are left out. Each activation energy counts from the lowest state in its own cell, so where the boundary binds the mover it can have a higher one than the crystal and still carry more. An activation energy adds the cost of forming that defect from the lowest state of Be in the same cell, with the host's atoms taken from or given to the perfect crystal.", "known_errors": "In random cases without a gap, a second search, twice as hard and on another potential, changed the easiest direction's value by 0.03 eV on average (2% of the mean value), and by over 0.1 eV in 4 of 32, and the other direction's by 0.02 eV on average (1% of the mean value), and by over 0.1 eV in 3 of 32. In tests, mostly of metals' grain boundaries, a new search in a cell of about twice the area changed the easiest direction's value by 0.15 eV on average (8% of the mean value), and by over 0.1 eV in 7 of 12, and the other direction's by 0.13 eV on average (6% of the mean value), and by over 0.1 eV in 3 of 11. One ordered boundary or interface at 0 K isn't a real one, which is more disordered and has many routes.", "lab_check": "This sort missed its lab check, of activation energies in metals. Differences between guests in one metal were off by 0.41 eV, or 148% of their measured size. Differences between metals' self-diffusion were off by 0.50 eV, or 54% of their measured size. Most guests' measurements are of the triple product, which includes segregation, and were compared with the route's top over the guest in the perfect crystal. The median of three of our higher-energy boundaries stood for a polycrystal. Each was taken in its easiest direction, though a real polycrystal needs the harder ones too.", "clean_boundary": {"method": "r²SCAN", "crystal": "hcp", "disorientation_deg": 64.8, "energy_J_m2": 0.768, "excess_volume_A": 0.13, "work_of_separation_J_m2": 6.07, "roomiest_hole_radius_A": 2.03, "roomiest_hole_radius_in_the_bulk_A": 1.89, "repeat_in_coincidence_cells": 1, "found_by": "A search of 2,347 trials on interatomic potentials, ranked by the learned PET-MAD, varied the grains' slide, the boundary's number of atoms and its repeat, at the crystal's composition. r²SCAN relaxed the lowest candidates, and this is the lowest of those that ended soundly, or the simplest that ties with it."}, "in_the_perfect_crystal": [{"defect": "Be on a site", "searched": {"PET-MAD": {"starts": 5, "forms": 1}, "r²SCAN": {"forms": 1}}, "forms": [{"form": "A", "Be": {"neighbours_A": {"Ru": [2.63, 2.63, 2.63, 2.63, 2.63, 2.63, 2.69, 2.7, 2.7, 2.7, 2.7, 2.7]}, "next_atom_beyond_those_A": 3.78, "Voronoi_volume_A3": 13.3, "from_the_nearest_Ru_site_A": 0.0, "Bader_charge_e": 1.41}, "over_the_lowest_form_eV": {"r²SCAN": 0.0}}], "lowest_form_over_the_lowest_state_of_Be_here_eV": {"r²SCAN": 0.0, "PBEsol": 0.0, "RPBE": 0.0}}, {"defect": "Be in place of Ru, with one Ru vacancy", "searched": {"PET-MAD": {"starts": 40, "forms": 10, "paths": 28}, "r²SCAN": {"forms": 8, "paths": 2, "further_tops_looked_at": 1}}, "forms": [{"form": "A", "Be": {"neighbours_A": {"Ru": [2.58, 2.58, 2.62, 2.63, 2.63, 2.67, 2.67, 2.68, 2.68, 2.69, 2.69]}, "next_atom_beyond_those_A": 3.72, "Voronoi_volume_A3": 14.1, "from_the_nearest_Ru_site_A": 0.06, "Bader_charge_e": 1.38}, "emptiest_Ru_site_before_it_was_emptied": {"neighbours_A": {"Ru": [2.64, 2.64, 2.64, 2.64, 2.64, 2.64, 2.7, 2.7, 2.7, 2.7, 2.7, 2.7]}, "next_atom_beyond_those_A": 3.78, "Voronoi_volume_A3": 13.5}, "nearest_atom_to_that_site_now_A": 2.59, "Be_to_that_A": 2.7, "over_the_lowest_form_eV": {"r²SCAN": 0.0}}, {"form": "B", "Be": {"neighbours_A": {"Ru": [2.58, 2.58, 2.61, 2.61, 2.64, 2.65, 2.66, 2.66, 2.67, 2.71, 2.75]}, "next_atom_beyond_those_A": 3.73, "Voronoi_volume_A3": 14.1, "from_the_nearest_Ru_site_A": 0.09, "Bader_charge_e": 1.38}, "emptiest_Ru_site_before_it_was_emptied": {"neighbours_A": {"Ru": [2.64, 2.64, 2.64, 2.64, 2.64, 2.64, 2.7, 2.7, 2.7, 2.7, 2.7, 2.7]}, "next_atom_beyond_those_A": 3.78, "Voronoi_volume_A3": 13.5}, "nearest_atom_to_that_site_now_A": 2.61, "Be_to_that_A": 2.79, "over_the_lowest_form_eV": {"r²SCAN": 0.07}}, {"form": "C", "Be": {"neighbours_A": {"Ru": [2.62, 2.62, 2.62, 2.62, 2.65, 2.65, 2.66, 2.66, 2.7, 2.7, 2.72, 2.72]}, "next_atom_beyond_those_A": 3.75, "Voronoi_volume_A3": 13.3, "from_the_nearest_Ru_site_A": 0.04, "Bader_charge_e": 1.41}, "emptiest_Ru_site_before_it_was_emptied": {"neighbours_A": {"Ru": [2.64, 2.64, 2.64, 2.64, 2.64, 2.64, 2.7, 2.7, 2.7, 2.7, 2.7, 2.7]}, "next_atom_beyond_those_A": 3.78, "Voronoi_volume_A3": 13.5}, "nearest_atom_to_that_site_now_A": 2.61, "Be_to_that_A": 4.72, "over_the_lowest_form_eV": {"r²SCAN": 0.1}}], "lowest_form_over_the_lowest_state_of_Be_here_eV": {"r²SCAN": 2.67, "PBEsol": 2.88, "RPBE": 2.51}, "main_hops": [{"hop": 1, "between_forms": ["A", "A"], "atoms_that_move_A": [["Be", 2.77]], "Be_at_the_top": {"neighbours_A": {"Ru": [2.34, 2.34, 2.34, 2.34]}, "next_atom_beyond_those_A": 2.97, "Voronoi_volume_A3": 16.4, "Bader_charge_e": 1.54}, "top_over_its_two_ends_eV": {"r²SCAN": [0.68, 0.68]}, "top_over_the_lowest_form_eV": {"r²SCAN": 0.68}}, {"hop": 2, "between_forms": ["A", "B"], "atoms_that_move_A": [["Ru", 2.55]], "Ru_at_the_top": {"neighbours_A": {"Be": [2.34], "Ru": [2.4, 2.5, 2.62, 2.74, 2.78]}, "next_atom_beyond_those_A": 3.03, "Voronoi_volume_A3": 17.0, "Bader_charge_e": -0.29}, "top_over_its_two_ends_eV": {"r²SCAN": [1.66, 1.59]}, "top_over_the_lowest_form_eV": {"r²SCAN": 1.66}}], "lowest_route_in_any_direction": {"hops_in_a_repeat": 6, "repeat_A": 4.26, "highest_hop": 2, "migration_barrier_eV": {"r²SCAN": 1.66, "PBEsol": 1.72, "RPBE": 1.52}}}, {"defect": "Be as an interstitial, or on a site beside an interstitial Ru atom", "searched": {"PET-MAD": {"starts": 47, "forms": 3, "paths": 24}, "r²SCAN": {"forms": 1, "paths": 1}}, "forms": [{"form": "A", "Be": {"neighbours_A": {"Ru": [2.05, 2.05, 2.05, 2.05, 2.05, 2.05]}, "next_atom_beyond_those_A": 3.31, "Voronoi_volume_A3": 8.6, "from_the_nearest_Ru_site_A": 1.89, "Bader_charge_e": 1.49}, "over_the_lowest_form_eV": {"r²SCAN": 0.0}}], "lowest_form_over_the_lowest_state_of_Be_here_eV": {"r²SCAN": 1.98, "PBEsol": 2.08, "RPBE": 1.88}, "main_hops": [{"hop": 1, "between_forms": ["A", "A"], "atoms_that_move_A": [["Be", 2.13]], "Be_at_the_top": {"neighbours_A": {"Ru": [1.92, 1.92, 1.92]}, "next_atom_beyond_those_A": 2.61, "Voronoi_volume_A3": 9.7, "Bader_charge_e": 1.5}, "top_over_its_two_ends_eV": {"r²SCAN": [1.51, 1.51]}, "top_over_the_lowest_form_eV": {"r²SCAN": 1.51}}], "lowest_route_in_any_direction": {"hops_in_a_repeat": 2, "repeat_A": 4.26, "highest_hop": 1, "migration_barrier_eV": {"r²SCAN": 1.51, "PBEsol": 1.55, "RPBE": 1.42}}}], "at_the_boundary": [{"defect": "Be on a site", "searched": {"PET-MAD": {"starts": 20, "forms": 4}, "r²SCAN": {"forms": 4}}, "forms": [{"form": "A", "Be": {"height_A": 1.34, "neighbours_A": {"Ru": [2.51, 2.54, 2.55, 2.58, 2.6, 2.6, 2.66, 2.66, 2.67, 2.76, 2.79]}, "next_atom_beyond_those_A": 3.63, "Voronoi_volume_A3": 13.3, "from_the_nearest_Ru_site_A": 0.1, "Bader_charge_e": 1.42}, "over_the_lowest_form_eV": {"r²SCAN": 0.0}}, {"form": "B", "Be": {"height_A": 3.56, "neighbours_A": {"Ru": [2.58, 2.59, 2.62, 2.63, 2.63, 2.64, 2.65, 2.65, 2.67, 2.68, 2.74, 2.74]}, "next_atom_beyond_those_A": 3.69, "Voronoi_volume_A3": 13.2, "from_the_nearest_Ru_site_A": 0.06, "Bader_charge_e": 1.43}, "over_the_lowest_form_eV": {"r²SCAN": 0.08}}], "lowest_form_over_the_lowest_state_of_Be_here_eV": {"r²SCAN": 0.0, "PBEsol": 0.0, "RPBE": 0.0}}, {"defect": "Be in place of Ru, with one Ru vacancy", "searched": {"PET-MAD": {"starts": 164, "forms": 136, "paths": 292}, "r²SCAN": {"forms": 36, "paths": 12, "further_tops_looked_at": 2}}, "forms": [{"form": "A", "Be": {"height_A": 1.3, "neighbours_A": {"Ru": [2.46, 2.55, 2.56, 2.58, 2.61, 2.64, 2.66, 2.68, 2.71, 2.76]}, "next_atom_beyond_those_A": 3.58, "Voronoi_volume_A3": 14.6, "from_the_nearest_Ru_site_A": 0.06, "Bader_charge_e": 1.43}, "emptiest_Ru_site_before_it_was_emptied": {"height_A": 1.25, "neighbours_A": {"Ru": [2.5, 2.61, 2.63, 2.65, 2.65, 2.67, 2.67, 2.67, 2.68, 2.75, 2.76]}, "next_atom_beyond_those_A": 3.64, "Voronoi_volume_A3": 13.8}, "nearest_atom_to_that_site_now_A": 2.36, "Be_to_that_A": 2.64, "over_the_lowest_form_eV": {"r²SCAN": 0.0}}, {"form": "B", "Be": {"height_A": 1.32, "neighbours_A": {"Ru": [2.5, 2.53, 2.55, 2.57, 2.59, 2.63, 2.64, 2.64, 2.66, 2.74, 2.77]}, "next_atom_beyond_those_A": 3.63, "Voronoi_volume_A3": 13.2, "from_the_nearest_Ru_site_A": 0.08, "Bader_charge_e": 1.42}, "emptiest_Ru_site_before_it_was_emptied": {"height_A": 1.25, "neighbours_A": {"Ru": [2.5, 2.61, 2.63, 2.65, 2.65, 2.67, 2.67, 2.67, 2.68, 2.75, 2.76]}, "next_atom_beyond_those_A": 3.64, "Voronoi_volume_A3": 13.8}, "nearest_atom_to_that_site_now_A": 2.24, "Be_to_that_A": 3.7, "over_the_lowest_form_eV": {"r²SCAN": 0.01}}, {"form": "C", "Be": {"height_A": 1.34, "neighbours_A": {"Ru": [2.5, 2.51, 2.56, 2.57, 2.58, 2.61, 2.66, 2.68, 2.68, 2.74, 2.78]}, "next_atom_beyond_those_A": 3.63, "Voronoi_volume_A3": 13.3, "from_the_nearest_Ru_site_A": 0.1, "Bader_charge_e": 1.42}, "emptiest_Ru_site_before_it_was_emptied": {"height_A": 1.25, "neighbours_A": {"Ru": [2.5, 2.61, 2.63, 2.65, 2.65, 2.67, 2.67, 2.67, 2.68, 2.75, 2.76]}, "next_atom_beyond_those_A": 3.64, "Voronoi_volume_A3": 13.8}, "nearest_atom_to_that_site_now_A": 2.35, "Be_to_that_A": 4.61, "over_the_lowest_form_eV": {"r²SCAN": 0.02}}, {"form": "D", "Be": {"height_A": 1.34, "neighbours_A": {"Ru": [2.5, 2.51, 2.55, 2.58, 2.61, 2.63, 2.64, 2.66, 2.66, 2.75, 2.78]}, "next_atom_beyond_those_A": 3.62, "Voronoi_volume_A3": 13.3, "from_the_nearest_Ru_site_A": 0.1, "Bader_charge_e": 1.41}, "emptiest_Ru_site_before_it_was_emptied": {"height_A": 1.25, "neighbours_A": {"Ru": [2.5, 2.61, 2.63, 2.65, 2.65, 2.67, 2.67, 2.67, 2.68, 2.75, 2.76]}, "next_atom_beyond_those_A": 3.64, "Voronoi_volume_A3": 13.8}, "nearest_atom_to_that_site_now_A": 2.35, "Be_to_that_A": 4.62, "over_the_lowest_form_eV": {"r²SCAN": 0.05}}, {"form": "E", "Be": {"height_A": 0.06, "neighbours_A": {"Ru": [2.57, 2.59, 2.62, 2.66, 2.66, 2.66, 2.68, 2.69, 2.71, 2.74, 2.79]}, "next_atom_beyond_those_A": 3.74, "Voronoi_volume_A3": 14.5, "from_the_nearest_Ru_site_A": 0.12}, "emptiest_Ru_site_before_it_was_emptied": {"height_A": 1.25, "neighbours_A": {"Ru": [2.5, 2.61, 2.63, 2.65, 2.65, 2.67, 2.67, 2.67, 2.68, 2.75, 2.76]}, "next_atom_beyond_those_A": 3.64, "Voronoi_volume_A3": 13.8}, "nearest_atom_to_that_site_now_A": 2.37, "Be_to_that_A": 2.86, "over_the_lowest_form_eV": {"r²SCAN": 0.11}}, {"form": "F", "Be": {"height_A": 0.04, "neighbours_A": {"Ru": [2.56, 2.65, 2.65, 2.66, 2.69, 2.69, 2.7, 2.7, 2.71, 2.73, 2.73]}, "next_atom_beyond_those_A": 3.75, "Voronoi_volume_A3": 14.5, "from_the_nearest_Ru_site_A": 0.09, "Bader_charge_e": 1.33}, "emptiest_Ru_site_before_it_was_emptied": {"height_A": 1.25, "neighbours_A": {"Ru": [2.5, 2.61, 2.63, 2.65, 2.65, 2.67, 2.67, 2.67, 2.68, 2.75, 2.76]}, "next_atom_beyond_those_A": 3.64, "Voronoi_volume_A3": 13.8}, "nearest_atom_to_that_site_now_A": 2.36, "Be_to_that_A": 2.75, "over_the_lowest_form_eV": {"r²SCAN": 0.18}}, {"form": "G", "Be": {"height_A": 1.39, "neighbours_A": {"Ru": [2.48, 2.51, 2.52, 2.53, 2.53, 2.58, 2.6, 2.69, 2.71, 2.74]}, "next_atom_beyond_those_A": 3.53, "Voronoi_volume_A3": 13.8, "from_the_nearest_Ru_site_A": 0.23, "Bader_charge_e": 1.42}, "emptiest_Ru_site_before_it_was_emptied": {"height_A": 0.0, "neighbours_A": {"Ru": [2.65, 2.65, 2.67, 2.67, 2.69, 2.69, 2.73, 2.73, 2.75, 2.75, 2.76, 2.76]}, "next_atom_beyond_those_A": 3.81, "Voronoi_volume_A3": 14.2}, "nearest_atom_to_that_site_now_A": 2.6, "Be_to_that_A": 2.97, "over_the_lowest_form_eV": {"r²SCAN": 0.27}}, {"form": "H", "Be": {"height_A": 1.35, "neighbours_A": {"Ru": [2.5, 2.5, 2.53, 2.59, 2.6, 2.61, 2.63, 2.64, 2.73, 2.76]}, "next_atom_beyond_those_A": 3.62, "Voronoi_volume_A3": 14.0, "from_the_nearest_Ru_site_A": 0.11, "Bader_charge_e": 1.38}, "emptiest_Ru_site_before_it_was_emptied": {"height_A": 0.0, "neighbours_A": {"Ru": [2.65, 2.65, 2.67, 2.67, 2.69, 2.69, 2.73, 2.73, 2.75, 2.75, 2.76, 2.76]}, "next_atom_beyond_those_A": 3.81, "Voronoi_volume_A3": 14.2}, "nearest_atom_to_that_site_now_A": 2.58, "Be_to_that_A": 2.75, "over_the_lowest_form_eV": {"r²SCAN": 0.34}}, {"form": "I", "Be": {"height_A": 2.4, "neighbours_A": {"Ru": [2.58, 2.59, 2.6, 2.62, 2.64, 2.64, 2.65, 2.67, 2.68, 2.69, 2.75]}, "next_atom_beyond_those_A": 3.72, "Voronoi_volume_A3": 14.1, "from_the_nearest_Ru_site_A": 0.08, "Bader_charge_e": 1.38}, "emptiest_Ru_site_before_it_was_emptied": {"height_A": 0.0, "neighbours_A": {"Ru": [2.65, 2.65, 2.67, 2.67, 2.69, 2.69, 2.73, 2.73, 2.75, 2.75, 2.76, 2.76]}, "next_atom_beyond_those_A": 3.81, "Voronoi_volume_A3": 14.2}, "nearest_atom_to_that_site_now_A": 2.59, "Be_to_that_A": 2.77, "over_the_lowest_form_eV": {"r²SCAN": 0.54}}, {"form": "J", "Be": {"height_A": 0.08, "neighbours_A": {"Ru": [2.54, 2.62, 2.62, 2.63, 2.67, 2.68, 2.69, 2.69, 2.71, 2.75, 2.79]}, "next_atom_beyond_those_A": 3.68, "Voronoi_volume_A3": 14.5, "from_the_nearest_Ru_site_A": 0.15, "Bader_charge_e": 1.35}, "emptiest_Ru_site_before_it_was_emptied": {"height_A": 2.32, "neighbours_A": {"Ru": [2.61, 2.65, 2.65, 2.65, 2.66, 2.67, 2.68, 2.69, 2.71, 2.72, 2.73, 2.73]}, "next_atom_beyond_those_A": 3.73, "Voronoi_volume_A3": 13.6}, "nearest_atom_to_that_site_now_A": 2.55, "Be_to_that_A": 2.82, "over_the_lowest_form_eV": {"r²SCAN": 0.57}}], "lowest_form_over_the_lowest_state_of_Be_here_eV": {"r²SCAN": 2.21, "PBEsol": 2.39, "RPBE": 2.08}, "main_hops": [{"hop": 1, "between_forms": ["E", "G"], "atoms_that_move_A": [["Be", 3.09]], "Be_at_the_top": {"height_A": 0.82, "neighbours_A": {"Ru": [2.25, 2.3, 2.44, 2.64, 2.77]}, "next_atom_beyond_those_A": 2.87, "Voronoi_volume_A3": 16.7, "Bader_charge_e": 1.47}, "top_over_its_two_ends_eV": {"r²SCAN": [0.99, 0.83]}, "top_over_the_lowest_form_eV": {"r²SCAN": 1.1}}, {"hop": 2, "between_forms": ["B", "one that isn't listed"], "atoms_that_move_A": [["Ru", 2.53]], "Ru_at_the_top": {"height_A": 1.04, "neighbours_A": {"Ru": [2.42, 2.46, 2.48, 2.55, 2.74, 2.88, 2.98], "Be": [2.78]}, "next_atom_beyond_those_A": 3.28, "Voronoi_volume_A3": 16.6, "Bader_charge_e": -0.02}, "top_over_the_lowest_form_eV": {"r²SCAN": 1.31}}, {"hop": 3, "between_forms": ["I", "J"], "atoms_that_move_A": [["Be", 2.9]], "Be_at_the_top": {"height_A": 1.2, "neighbours_A": {"Ru": [2.31, 2.32, 2.37, 2.39]}, "next_atom_beyond_those_A": 2.92, "Voronoi_volume_A3": 16.8, "Bader_charge_e": 1.53}, "top_over_its_two_ends_eV": {"r²SCAN": [0.8, 0.76]}, "top_over_the_lowest_form_eV": {"r²SCAN": 1.33}}, {"hop": 4, "between_forms": ["H", "A"], "atoms_that_move_A": [["Ru", 2.64]], "Ru_at_the_top": {"height_A": 0.69, "neighbours_A": {"Be": [2.34], "Ru": [2.37, 2.46, 2.79, 2.8, 2.84, 2.93, 2.99]}, "next_atom_beyond_those_A": 3.4, "Voronoi_volume_A3": 17.3, "Bader_charge_e": -0.27}, "top_over_its_two_ends_eV": {"r²SCAN": [1.04, 1.38]}, "top_over_the_lowest_form_eV": {"r²SCAN": 1.38}}, {"hop": 5, "between_forms": ["I", "one that isn't listed"], "atoms_that_move_A": [["Ru", 2.51]], "Ru_at_the_top": {"height_A": 0.15, "neighbours_A": {"Be": [2.41], "Ru": [2.56, 2.61, 2.63, 2.72, 2.74, 2.75, 2.85]}, "next_atom_beyond_those_A": 3.22, "Voronoi_volume_A3": 17.4, "Bader_charge_e": -0.24, "moment_muB": 0.79}, "top_over_the_lowest_form_eV": {"r²SCAN": 1.55}}, {"hop": 6, "between_forms": ["one that isn't listed", "E"], "atoms_that_move_A": [["Ru", 2.63]], "Ru_at_the_top": {"height_A": 1.51, "neighbours_A": {"Be": [2.28], "Ru": [2.48, 2.53, 2.67, 2.71, 2.75, 2.75, 2.9, 3.06]}, "next_atom_beyond_those_A": 3.43, "Voronoi_volume_A3": 16.4, "Bader_charge_e": -0.42}, "top_over_the_lowest_form_eV": {"r²SCAN": 1.61}}, {"hop": 7, "between_forms": ["J", "F"], "atoms_that_move_A": [["Ru", 2.55]], "Ru_at_the_top": {"height_A": 1.62, "neighbours_A": {"Be": [2.36], "Ru": [2.45, 2.48, 2.59, 2.69, 2.71, 2.9]}, "next_atom_beyond_those_A": 3.06, "Voronoi_volume_A3": 16.5, "Bader_charge_e": -0.38}, "top_over_its_two_ends_eV": {"r²SCAN": [1.07, 1.46]}, "top_over_the_lowest_form_eV": {"r²SCAN": 1.64}}], "lowest_route_along_[1-100]": {"hops_in_a_repeat": 11, "repeat_A": {"[1-100]": 4.68, "[11-2-3]": 0.0}, "highest_hop": 7, "migration_barrier_eV": {"r²SCAN": 1.64, "PBEsol": 1.73, "RPBE": 1.52}}, "lowest_route_along_[11-2-3]": {"hops_in_a_repeat": 14, "repeat_A": {"[1-100]": 0.0, "[11-2-3]": 5.05}, "highest_hop": 4, "migration_barrier_eV": {"r²SCAN": 1.38, "PBEsol": 1.45, "RPBE": 1.27}}}, {"defect": "Be as an interstitial, or on a site beside an interstitial Ru atom", "searched": {"PET-MAD": {"starts": 132, "forms": 21, "paths": 121}, "r²SCAN": {"forms": 4, "paths": 6, "further_tops_looked_at": 1}}, "forms": [{"form": "A", "Be": {"height_A": 0.0, "neighbours_A": {"Ru": [2.12, 2.15, 2.17, 2.17, 2.18, 2.18]}, "next_atom_beyond_those_A": 2.55, "Voronoi_volume_A3": 9.3, "from_the_nearest_Ru_site_A": 1.97, "Bader_charge_e": 1.55}, "over_the_lowest_form_eV": {"r²SCAN": 0.0}}, {"form": "B", "Be": {"height_A": 1.71, "neighbours_A": {"Ru": [2.04, 2.05, 2.06, 2.07, 2.07, 2.11]}, "next_atom_beyond_those_A": 3.21, "Voronoi_volume_A3": 8.8, "from_the_nearest_Ru_site_A": 1.84, "Bader_charge_e": 1.48}, "over_the_lowest_form_eV": {"r²SCAN": 2.03}}], "lowest_form_over_the_lowest_state_of_Be_here_eV": {"r²SCAN": 0.05, "PBEsol": 0.09, "RPBE": 0.06}, "main_hops": [{"hop": 1, "between_forms": ["A", "A"], "atoms_that_move_A": [["Be", 3.12]], "Be_at_the_top": {"height_A": 0.0, "neighbours_A": {"Ru": [1.99, 2.02, 2.02, 2.16, 2.16]}, "next_atom_beyond_those_A": 3.1, "Voronoi_volume_A3": 10.9, "Bader_charge_e": 1.49}, "top_over_its_two_ends_eV": {"r²SCAN": [2.71, 2.71]}, "top_over_the_lowest_form_eV": {"r²SCAN": 2.71}}, {"hop": 2, "between_forms": ["B", "A"], "atoms_that_move_A": [["Be", 3.14]], "Be_at_the_top": {"height_A": 1.15, "neighbours_A": {"Ru": [1.99, 2.03, 2.07]}, "next_atom_beyond_those_A": 2.31, "Voronoi_volume_A3": 10.2, "Bader_charge_e": 1.51}, "top_over_its_two_ends_eV": {"r²SCAN": [1.1, 3.13]}, "top_over_the_lowest_form_eV": {"r²SCAN": 3.13}}], "lowest_route_along_[1-100]": {"hops_in_a_repeat": 3, "repeat_A": {"[1-100]": 4.68, "[11-2-3]": 5.05}, "highest_hop": 2, "migration_barrier_eV": {"r²SCAN": 3.13, "PBEsol": 3.26, "RPBE": 2.93}}, "lowest_route_along_[11-2-3]": {"hops_in_a_repeat": 2, "repeat_A": {"[1-100]": 0.0, "[11-2-3]": 5.05}, "highest_hop": 1, "migration_barrier_eV": {"r²SCAN": 2.71, "PBEsol": 2.79, "RPBE": 2.53}}}], "result": {"in the perfect crystal": {"carried_in_r²SCAN_by": "Be as an interstitial, or on a site beside an interstitial Ru atom", "activation_energy_eV": {"r²SCAN": 3.49, "PBEsol": 3.63, "RPBE": 3.31}}, "along [1-100]": {"carried_in_r²SCAN_by": "Be as an interstitial, or on a site beside an interstitial Ru atom", "activation_energy_eV": {"r²SCAN": 3.18, "PBEsol": 3.35, "RPBE": 2.99}}, "along [11-2-3]": {"carried_in_r²SCAN_by": "Be as an interstitial, or on a site beside an interstitial Ru atom", "activation_energy_eV": {"r²SCAN": 2.76, "PBEsol": 2.89, "RPBE": 2.6}}, "easiest_top_over_the_lowest_state_in_the_perfect_crystal_eV": {"r²SCAN": 2.44, "PBEsol": 2.54, "RPBE": 2.29}, "easiest_direction_less_the_perfect_crystal_eV": {"r²SCAN": -0.73, "PBEsol": -0.74, "RPBE": -0.71}, "with_the_segregation_energy_counted": {"about": "That difference plus the segregation energy is the change in the activation energy of the flux of Be, while it's dilute and in equilibrium with the perfect crystal. A strongly bound one soon fills its sites, and then gains less."}, "log10_rates": {"about": "The common logarithm of (kT/h) exp(−E/kT), per second, with that activation energy as E. The prefactor is assumed, and entropies and correlation are left out, so it may be off by a few powers of ten.", "at_100_C": {"easiest direction": {"r²SCAN": -24.4, "PBEsol": -26.1, "RPBE": -22.2, "spread": 3.9}, "perfect crystal": {"r²SCAN": -34.2, "PBEsol": -36.1, "RPBE": -31.8, "spread": 4.3}}, "at_400_C": {"easiest direction": {"r²SCAN": -7.5, "PBEsol": -8.5, "RPBE": -6.3, "spread": 2.2}, "perfect crystal": {"r²SCAN": -13.0, "PBEsol": -14.0, "RPBE": -11.6, "spread": 2.4}}}}, "structures": {"of": "Be as an interstitial, or on a site beside an interstitial Ru atom, at the boundary, relaxed in r²SCAN", "cell_A": [[9.3673, 5.0477, 0.0], [0.0, 10.0955, 0.0], [0.0, 0.0, 25.3809]], "boundary_at_z_A": 12.69, "symbols": "Ru Ru Ru Ru Ru Ru Ru Ru Ru Ru Ru Ru Ru Ru Ru Ru Ru Ru Ru Ru Ru Ru Ru Ru Ru Ru Ru Ru Ru Ru Ru Ru Ru Ru Ru Ru Ru Ru Ru Ru Ru Ru Ru Ru Ru Ru Ru Ru Ru Ru Ru Ru Ru Ru Ru Ru Ru Ru Ru Ru Ru Ru Ru Ru Ru Ru Ru Ru Ru Ru Ru Ru Ru Ru Ru Ru Ru Ru Ru Ru Ru Ru Ru Ru Ru Ru Ru Ru Ru Ru Ru Ru Ru Ru Ru Ru Ru Ru Ru Ru Ru Ru Ru Ru Ru Ru Ru Ru Ru Ru Ru Ru Ru Ru Ru Ru Ru Ru Ru Ru Ru Ru Ru Ru Ru Ru Ru Ru Ru Ru Ru Ru Ru Ru Ru Ru Ru Ru Ru Ru Ru Ru Ru Ru Ru Ru Ru Ru Ru Ru Ru Ru Ru Ru Ru Ru Ru Ru Ru Ru Ru Ru Ru Ru Ru Ru Ru Ru Ru Ru Ru Ru Ru Ru Ru Ru Be", "lowest_form_A": [[0.76, 2.33, 0.0], [1.58, 4.86, 0.0], [3.11, 3.06, 1.25], [3.92, 0.54, 1.25], [3.11, 3.06, 24.13], [3.92, 0.54, 24.13], [0.76, 7.38, 0.0], [1.58, 9.9, 0.0], [3.11, 8.11, 1.25], [3.92, 5.59, 1.25], [3.11, 8.11, 24.13], [3.92, 5.59, 24.13], [5.45, 7.38, 0.0], [6.26, 9.9, 0.0], [7.79, 8.11, 1.25], [8.6, 5.59, 1.25], [7.79, 8.11, 24.13], [8.6, 5.59, 24.13], [5.45, 12.43, 0.0], [6.26, 14.95, 0.0], [7.79, 13.16, 1.25], [8.6, 10.64, 1.25], [7.79, 13.16, 24.13], [8.6, 10.64, 24.13], [1.58, 1.25, 2.32], [0.76, 3.77, 2.32], [3.91, 1.97, 3.5], [3.12, 4.5, 3.5], [1.56, 2.69, 4.62], [0.78, 0.17, 4.62], [3.91, 3.43, 5.78], [3.12, 0.91, 5.78], [0.78, 1.62, 6.9], [1.56, 4.14, 6.89], [3.12, 2.36, 8.06], [3.9, 4.88, 8.05], [0.77, 3.08, 9.17], [1.56, 0.55, 9.17], [3.93, 1.28, 10.36], [3.12, 3.83, 10.34], [1.65, 2.02, 11.37], [0.77, 4.51, 11.44], [3.91, 2.7, 12.69], [3.09, 0.18, 12.69], [1.65, 2.03, 14.01], [0.77, 4.51, 13.94], [3.12, 3.83, 15.04], [3.93, 1.28, 15.02], [0.77, 3.08, 16.22], [1.56, 0.55, 16.21], [3.12, 2.36, 17.32], [3.91, 4.88, 17.33], [0.78, 1.62, 18.48], [1.56, 4.14, 18.49], [3.91, 3.43, 19.6], [3.12, 0.91, 19.6], [1.56, 2.69, 20.76], [0.78, 0.17, 20.76], [3.91, 1.97, 21.88], [3.12, 4.5, 21.88], [0.76, 3.77, 23.06], [1.58, 1.25, 23.06], [1.58, 6.3, 2.32], [0.76, 8.82, 2.32], [3.91, 7.02, 3.5], [3.12, 9.54, 3.5], [1.56, 7.74, 4.62], [0.78, 5.22, 4.62], [3.91, 8.48, 5.78], [3.12, 5.96, 5.77], [0.78, 6.66, 6.89], [1.57, 9.19, 6.89], [3.12, 7.4, 8.05], [3.9, 9.92, 8.06], [0.78, 8.11, 9.16], [1.56, 5.59, 9.17], [3.92, 6.33, 10.36], [3.1, 8.84, 10.36], [1.58, 7.0, 11.44], [0.8, 9.47, 11.39], [3.92, 7.76, 12.69], [3.12, 5.23, 12.69], [1.58, 7.0, 13.95], [0.8, 9.47, 14.0], [3.1, 8.84, 15.02], [3.92, 6.33, 15.02], [0.78, 8.11, 16.22], [1.56, 5.59, 16.21], [3.12, 7.4, 17.33], [3.9, 9.93, 17.32], [0.78, 6.66, 18.49], [1.57, 9.19, 18.49], [3.91, 8.48, 19.6], [3.12, 5.95, 19.61], [1.56, 7.74, 20.77], [0.78, 5.22, 20.77], [3.91, 7.02, 21.88], [3.12, 9.54, 21.88], [0.76, 8.82, 23.06], [1.58, 6.3, 23.06], [6.26, 6.3, 2.32], [5.45, 8.82, 2.32], [8.59, 7.02, 3.5], [7.8, 9.54, 3.5], [6.25, 7.74, 4.62], [5.47, 5.22, 4.62], [8.59, 8.48, 5.78], [7.81, 5.95, 5.78], [5.47, 6.66, 6.9], [6.25, 9.19, 6.9], [7.81, 7.4, 8.06], [8.59, 9.93, 8.05], [5.46, 8.13, 9.17], [6.25, 5.6, 9.18], [8.6, 6.33, 10.37], [7.78, 8.85, 10.35], [6.24, 7.04, 11.43], [5.44, 9.56, 11.44], [8.47, 7.86, 12.69], [7.68, 5.16, 12.69], [6.24, 7.04, 13.96], [5.44, 9.56, 13.94], [7.78, 8.85, 15.03], [8.6, 6.33, 15.01], [5.46, 8.13, 16.21], [6.25, 5.6, 16.2], [7.81, 7.4, 17.32], [8.59, 9.93, 17.33], [5.47, 6.66, 18.48], [6.25, 9.19, 18.48], [8.59, 8.48, 19.6], [7.81, 5.95, 19.6], [6.25, 7.74, 20.76], [5.47, 5.22, 20.76], [8.59, 7.02, 21.88], [7.8, 9.54, 21.88], [5.45, 8.82, 23.06], [6.26, 6.3, 23.06], [6.26, 11.34, 2.32], [5.45, 13.87, 2.32], [8.59, 12.07, 3.5], [7.8, 14.59, 3.5], [6.24, 12.79, 4.62], [5.47, 10.26, 4.62], [8.59, 13.53, 5.78], [7.81, 11.0, 5.78], [5.46, 11.71, 6.9], [6.25, 14.24, 6.9], [7.81, 12.45, 8.05], [8.59, 14.98, 8.06], [5.46, 13.17, 9.17], [6.25, 10.65, 9.17], [8.6, 11.36, 10.36], [7.78, 13.89, 10.36], [6.25, 12.08, 11.44], [5.43, 14.6, 11.43], [8.6, 12.79, 12.69], [7.77, 10.33, 12.69], [6.25, 12.08, 13.95], [5.43, 14.6, 13.95], [7.78, 13.89, 15.03], [8.6, 11.36, 15.03], [5.46, 13.17, 16.21], [6.25, 10.65, 16.21], [7.81, 12.45, 17.33], [8.59, 14.98, 17.32], [5.46, 11.71, 18.48], [6.25, 14.24, 18.48], [8.59, 13.53, 19.6], [7.81, 11.0, 19.61], [6.25, 12.79, 20.76], [5.46, 10.26, 20.76], [8.59, 12.07, 21.88], [7.8, 14.59, 21.88], [5.45, 13.87, 23.06], [6.26, 11.34, 23.06], [0.26, 1.03, 12.69]], "top_of_the_easiest_route_A": [[0.76, 2.33, 0.0], [1.58, 4.86, 0.0], [3.11, 3.06, 1.25], [3.92, 0.54, 1.25], [3.11, 3.06, 24.13], [3.92, 0.54, 24.13], [0.76, 7.38, 0.0], [1.58, 9.9, 0.0], [3.11, 8.11, 1.25], [3.92, 5.59, 1.25], [3.11, 8.11, 24.13], [3.92, 5.59, 24.13], [5.45, 7.38, 0.0], [6.26, 9.9, 0.0], [7.79, 8.11, 1.25], [8.6, 5.59, 1.25], [7.79, 8.11, 24.13], [8.6, 5.59, 24.13], [5.45, 12.43, 0.0], [6.26, 14.95, 0.0], [7.79, 13.16, 1.25], [8.6, 10.64, 1.25], [7.79, 13.16, 24.13], [8.6, 10.64, 24.13], [1.58, 1.25, 2.32], [0.76, 3.77, 2.32], [3.91, 1.97, 3.5], [3.12, 4.5, 3.5], [1.56, 2.69, 4.61], [0.78, 0.17, 4.61], [3.91, 3.43, 5.77], [3.12, 0.91, 5.78], [0.78, 1.62, 6.89], [1.56, 4.14, 6.89], [3.12, 2.36, 8.04], [3.9, 4.88, 8.05], [0.78, 3.08, 9.15], [1.56, 0.55, 9.18], [3.94, 1.3, 10.3], [3.12, 3.81, 10.35], [1.58, 2.03, 11.37], [0.78, 4.52, 11.44], [3.94, 2.83, 12.69], [3.7, 0.37, 12.69], [1.58, 2.03, 14.01], [0.78, 4.52, 13.94], [3.12, 3.81, 15.03], [3.94, 1.3, 15.08], [0.78, 3.07, 16.23], [1.56, 0.55, 16.21], [3.12, 2.36, 17.34], [3.9, 4.88, 17.33], [0.78, 1.62, 18.49], [1.56, 4.14, 18.49], [3.91, 3.43, 19.61], [3.12, 0.9, 19.61], [1.56, 2.69, 20.77], [0.78, 0.17, 20.77], [3.91, 1.97, 21.88], [3.12, 4.5, 21.88], [0.76, 3.77, 23.06], [1.58, 1.25, 23.06], [1.58, 6.3, 2.32], [0.76, 8.82, 2.32], [3.91, 7.02, 3.5], [3.12, 9.54, 3.5], [1.56, 7.74, 4.61], [0.78, 5.22, 4.61], [3.91, 8.47, 5.77], [3.12, 5.96, 5.77], [0.78, 6.66, 6.89], [1.57, 9.19, 6.89], [3.13, 7.41, 8.06], [3.9, 9.93, 8.06], [0.8, 8.1, 9.14], [1.57, 5.6, 9.17], [3.92, 6.34, 10.37], [3.1, 8.86, 10.4], [1.57, 7.02, 11.44], [0.61, 9.44, 11.32], [3.97, 7.77, 12.69], [3.12, 5.29, 12.69], [1.57, 7.02, 13.94], [0.6, 9.44, 14.07], [3.1, 8.86, 14.99], [3.92, 6.34, 15.02], [0.8, 8.1, 16.24], [1.57, 5.6, 16.22], [3.13, 7.41, 17.32], [3.9, 9.93, 17.32], [0.78, 6.66, 18.5], [1.57, 9.19, 18.5], [3.91, 8.47, 19.61], [3.12, 5.96, 19.61], [1.56, 7.74, 20.77], [0.78, 5.22, 20.77], [3.91, 7.02, 21.88], [3.12, 9.54, 21.88], [0.76, 8.82, 23.06], [1.58, 6.3, 23.06], [6.26, 6.3, 2.32], [5.45, 8.82, 2.32], [8.59, 7.02, 3.5], [7.8, 9.54, 3.5], [6.25, 7.74, 4.61], [5.47, 5.22, 4.61], [8.59, 8.48, 5.77], [7.8, 5.95, 5.77], [5.47, 6.66, 6.89], [6.24, 9.19, 6.89], [7.81, 7.4, 8.05], [8.59, 9.93, 8.04], [5.47, 8.12, 9.17], [6.24, 5.6, 9.16], [8.59, 6.34, 10.33], [7.83, 8.83, 10.35], [6.29, 7.02, 11.43], [5.52, 9.5, 11.37], [8.62, 7.75, 12.69], [7.79, 5.21, 12.69], [6.29, 7.02, 13.95], [5.52, 9.5, 14.01], [7.83, 8.83, 15.04], [8.59, 6.34, 15.05], [5.47, 8.12, 16.21], [6.24, 5.6, 16.22], [7.8, 7.4, 17.33], [8.59, 9.93, 17.34], [5.47, 6.66, 18.5], [6.25, 9.19, 18.49], [8.59, 8.48, 19.61], [7.8, 5.95, 19.61], [6.25, 7.74, 20.77], [5.46, 5.22, 20.77], [8.59, 7.02, 21.88], [7.8, 9.54, 21.88], [5.45, 8.82, 23.06], [6.26, 6.3, 23.06], [6.26, 11.34, 2.32], [5.45, 13.87, 2.32], [8.59, 12.07, 3.5], [7.8, 14.59, 3.5], [6.24, 12.78, 4.61], [5.46, 10.26, 4.62], [8.59, 13.52, 5.77], [7.8, 11.0, 5.77], [5.46, 11.72, 6.89], [6.25, 14.24, 6.89], [7.8, 12.45, 8.04], [8.58, 14.97, 8.05], [5.46, 13.17, 9.16], [6.27, 10.64, 9.16], [8.6, 11.36, 10.36], [7.74, 13.88, 10.35], [6.24, 12.07, 11.43], [5.46, 14.62, 11.43], [8.57, 12.76, 12.69], [7.78, 10.28, 12.69], [6.25, 12.07, 13.95], [5.46, 14.62, 13.95], [7.74, 13.88, 15.03], [8.6, 11.36, 15.03], [5.46, 13.17, 16.22], [6.27, 10.64, 16.22], [7.8, 12.45, 17.34], [8.59, 14.97, 17.33], [5.46, 11.72, 18.49], [6.25, 14.24, 18.5], [8.59, 13.52, 19.61], [7.8, 11.0, 19.61], [6.24, 12.78, 20.77], [5.46, 10.26, 20.77], [8.59, 12.07, 21.88], [7.8, 14.59, 21.88], [5.45, 13.87, 23.06], [6.26, 11.35, 23.06], [1.71, 0.33, 12.69]]}, "run_times": ["search for forms and paths on the learned potential PET-MAD, 20 runs (95 to 177 atoms): 2 to 491 s each on 8 vCPUs (AMD EPYC, Intel Xeon).", "search for forms and paths on the learned potential PET-MAD, 2 runs (175 to 177 atoms): 1,141 to 1,923 s each on 16 vCPUs (AMD EPYC, Intel Xeon).", "force constants on the learned potential PET-MAD, from which DFT's optimiser starts, 18 runs (175 to 177 atoms): 48 to 351 s each on 8 vCPUs (AMD EPYC, Intel Xeon).", "r²SCAN relaxations of forms, paths and saddles in the DFT code, 19 runs (175 to 177 atoms): 16 to 111 s each on one H100.", "r²SCAN single point, with a search for lower electronic states, in the DFT code, 23 runs (175 to 177 atoms): 61 to 126 s each on one H100.", "PBEsol stresses of the perfect crystal, for its lattice, in the DFT code (2 atoms): 13 s on 16 vCPUs (AMD EPYC).", "PBEsol single point, with a search for lower electronic states, in the DFT code, 9 runs (175 to 177 atoms): 26 to 44 s each on one H100.", "RPBE stresses of the perfect crystal, for its lattice, in the DFT code (2 atoms): 13 s on 16 vCPUs (AMD EPYC).", "RPBE single point, with a search for lower electronic states, in the DFT code, 10 runs (175 to 177 atoms): 27 to 38 s each on one H100.", "r²SCAN single point, with a search for lower electronic states, in the DFT code (176 atoms): 61 s on one H200.", "PBEsol single point, with a search for lower electronic states, in the DFT code (176 atoms): 31 s on one H200.", "r²SCAN relaxations of forms, paths and saddles in the DFT code, 12 runs (95 to 97 atoms): 232 to 610 s each on 8 vCPUs (AMD EPYC 9755).", "r²SCAN single point, with a search for lower electronic states, in the DFT code, 9 runs (95 to 97 atoms): 676 to 1,667 s each on 8 vCPUs (AMD EPYC, AMD EPYC 9755).", "PBEsol single point, with a search for lower electronic states, in the DFT code, 6 runs (95 to 97 atoms): 238 to 607 s each on 8 vCPUs (AMD EPYC, AMD EPYC 9755).", "RPBE single point, with a search for lower electronic states, in the DFT code, 6 runs (95 to 97 atoms): 251 to 556 s each on 8 vCPUs (AMD EPYC, AMD EPYC 9755)."]}